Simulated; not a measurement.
{"formula": "Rb3As2Cl9", "space_group": "P-3m1", "property": "orbital make-up of the electronic states", "method": {"name": "r²SCAN+rVV10, with Löwdin's projections of the states", "program": "our DFT code", "known_error": "In our tests on 61 crystals, our DFT code and VASP agreed within 0.05 eV on a centre and 1 point on a share nine times in ten, but another choice of orbitals often changes a share by 10 to 60% of itself, and typically moves a centre by 0.1 eV, or by 0.3 for an early metal's d and 0.7 for a metal's p."}, "notes": ["Our DFT code projects the states on free atoms' orbitals, made orthogonal by Löwdin's method, and our own script averages over energy, so counts and shares are approximate.", "A shell's centre is the mean energy of the middle 80% of its filled states, over all its element's atoms, and its marks are the means around their 10% and 90% points. Its count includes its share of the bonds, so a formally empty shell has one too.", "Energies are from the valence-band top, and states are counted down to −17 eV. A shell may have gaps between its marks, so its centre is a mean and needn't be a level. Weight in a distant band can pull a mark far out, and the centre too.", "The shares of the highest filled and the lowest empty state are means over any states that are degenerate with them. Those within 0.3 eV can differ, since a flatter band nearby can outweigh that state.", "The rest of the states lies in shells that aren't named, such as most elements' outer s, or in no orbital, as between the atoms. Most metals' empty p shells aren't projected on, so their neighbours' counts and shares take in part of that weight.", "These states are calculated without spin–orbit coupling, which would split Rb 4p.", "The remaining notes are on the crystal's structure and ground state.", "The gap of a halide in r²SCAN+rVV10 is typically 25 to 35% too narrow, by our tests."], "structure": {"cell": {"a": 7.143, "c": 8.752}, "sites": [["Rb", "1a", 0, 0, 0], ["Rb", "2d", "1/3", "2/3", 0.3229], ["As", "2d", "1/3", "2/3", 0.8086], ["Cl", "3e", 0.5, 0, 0], ["Cl", "6i", 0.1742, 0.8258, 0.6645]], "relaxed_in": "r²SCAN+rVV10", "starting_structure": "a calculated one, made by putting other elements into a structure from the Materials Project or the Crystallography Open Database and relaxing it with the learned potential PET-OMat"}, "values": {"filled_shells": {"Rb 4p": {"electrons_per_atom": 6.0, "centre_eV": -9.89, "lower_mark_eV": -10.0, "upper_mark_eV": -9.8}, "As 4s": {"electrons_per_atom": 1.9, "centre_eV": -9.62, "lower_mark_eV": -16.2, "upper_mark_eV": -0.7}, "As 4p": {"electrons_per_atom": 2.3, "centre_eV": null, "lower_mark_eV": null, "upper_mark_eV": -3.4}, "Cl 3p": {"electrons_per_atom": 5.5, "centre_eV": -2.64, "lower_mark_eV": -4.8, "upper_mark_eV": -1.5}}, "shares_within_0.3_eV_of_the_valence_band_top_percent": {"Cl 3p": 73, "As 4s": 24, "As 4p": 2, "the rest": 1}, "shares_within_0.3_eV_of_the_conduction_band_bottom_percent": {"As 4p": 61, "Cl 3p": 26, "As 4s": 1, "the rest": 12}, "shares_of_the_highest_filled_state_percent": {"Cl 3p": 73, "As 4s": 26, "the rest": 1}, "shares_of_the_lowest_empty_state_percent": {"As 4p": 58, "Cl 3p": 25, "As 4s": 3, "the rest": 14}}, "ground_state": {"method": "r²SCAN+rVV10", "program": "our DFT code", "energy_above_hull_meV_per_atom": 0, "magnetic_order": "none"}, "notes_on_the_results": {"notes": ["Part of As 4p lies far down, among the s bands, which pull its lower mark down to −15.1 eV, and can pull its centre too, which comes out at −6.09 eV, so neither is given as a value.", "The highest energy at which Rb 4p holds most of the states is −9.72 eV, and the next band begins 4.20 eV above that."]}, "run_times": {"this_property": ["Our DFT code, r²SCAN+rVV10 single point with density of states (14 atoms, 48 k-points, 567-point k-mesh for the density of states): 12 s on 16 vCPUs (AMD EPYC)."]}}